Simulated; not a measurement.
{"formula": "PdPt3Cu6", "space_group": "P2_1/m", "property": "plasma frequency and Fermi velocity", "method": {"name": "r²SCAN", "program": "The DFT code and BoltzTraP2 26.3.1", "known_error": "In our tests on 28 metals, its plasma frequencies missed the measured ones by 13% in the median and were mostly too high, most of all in the magnets Fe and FeSn, at 1.7 and 2.6 times the measured."}, "notes": ["The sums over the Fermi surface are at 300 K, without spin–orbit coupling. The plasma frequency is Drude's, unscreened. All electrons are taken to have one mean free path λ, which isn't calculated. Correlations that make electrons heavier are left out."], "caution": "Some of these results are doubtful; see the notes after them.", "values": {"plasma_frequency_eV": 5.14, "rms_fermi_velocity_1e5_m_per_s": 5.69, "resistivity_times_mean_free_path_1e-16_ohm_m2": 11.4, "lowest_plasma_frequency_eV": 4.95, "highest_plasma_frequency_eV": 5.34, "resistivity_times_mean_free_path_along_best_axis_1e-16_ohm_m2": 10.4, "resistivity_times_mean_free_path_along_worst_axis_1e-16_ohm_m2": 12.3}, "structure": {"cell": {"a": 8.072, "b": 3.843, "c": 8.447, "beta": 93.58}, "sites": [["Pd", "2e", 0.053, 0.25, 0.3942], ["Pt", "2e", 0.2452, 0.25, 0.0079], ["Pt", "2e", 0.4471, 0.25, 0.5994], ["Pt", "2e", 0.6541, 0.25, 0.199], ["Cu", "2e", 0.1439, 0.25, 0.7026], ["Cu", "2e", 0.3488, 0.25, 0.2988], ["Cu", "2e", 0.5521, 0.25, 0.8983], ["Cu", "2e", 0.7525, 0.25, 0.5042], ["Cu", "2e", 0.8501, 0.25, 0.7999], ["Cu", "2e", 0.9517, 0.25, 0.0976]], "relaxed_in": "r²SCAN", "starting_structure": "a calculated one from the Alexandria database"}, "ground_state": {"method": "r²SCAN", "program": "dft", "energy_above_hull_meV_per_atom": 18, "magnetic_order": "none"}, "notes_on_the_results": {"notes": ["The plasma frequency is 5.34 eV along b, 5.12 at 13° from the normal to the bc plane and 4.95 at 13° from c, with a root mean square of 5.14. On their own k-mesh, these sums have 0.41 states per eV and atom at the Fermi level.", "The resistivity times λ is 10.4 × 10⁻¹⁶ Ω m² along b, 11.6 at 15° from [10−1] and 12.3 at 18° from [101], with a harmonic mean of 11.4.", "A check of the slopes at some points suggests that the interpolation makes the plasma frequency about 3% too low."]}, "run_times": {"this_property": ["r²SCAN single point with band energies, 51 runs (20 atoms, 180 k-points): from 37 s (bands at 88 k-points) to 4.2 min (bands at 435 k-points) on 16 vCPUs, summing to 98 min.", "BoltzTraP2, band interpolation and Boltzmann transport, 4 runs (20 atoms, 15 bands): from 7 s (88 irreducible k-points) to 17 s (1,576 irreducible k-points) on 4 vCPUs (AMD EPYC), summing to 46 s.", "BoltzTraP2, band interpolation and Boltzmann transport, 2 runs (20 atoms, 15 bands): 53 s (4,318 irreducible k-points) and 6.3 min (12,168 irreducible k-points) on 32 vCPUs.", "Together these used 30 vCPU-hours."]}}